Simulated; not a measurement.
{"material": "amorphous Si₅₀B₃₀K₂₀ oxide", "nominal_atomic_percent": {"B": 11.76, "K": 7.84, "O": 60.78, "Si": 19.61}, "how_its_cells_were_made": "The learned potential PET-MAD-S 1.6 cooled 6 melts of about 102 atoms (starting temperature 3900 to 4300 K) at 110 to 120 K/ps, with its pressure corrected to DFT's, to 45% of their starting temperature, and then to 300 K in a few ps. VASP, in r²SCAN+rVV10 without spin, then relaxed each glass's atoms and volume at 0 K. Springs kept the hot anions from pairing. So fast a quench leaves more disorder than a real glass has, and the composition may really crystallise or unmix.", "cell": "Number 6 of 6. One cell's values scatter about the glass's.", "atoms_in_the_cell": {"B": 12, "K": 8, "O": 62, "Si": 20}, "structure": {"method": "A learned potential's quench, last relaxed in r²SCAN+rVV10 by our DFT code.", "cubic_cell_side_angstrom": 11.725, "positions_angstrom": {"B": [[6.97, 5.63, 4.25], [7.37, 1.93, 0.17], [8.29, 9.65, 11.6], [6.13, 9.23, 5.8], [9.16, 6.2, 4.54], [7.45, 5.76, 1.83], [0.21, 0.07, 10.88], [1.85, 0.71, 9.1], [8.02, 3.03, 10.5], [11.53, 2.49, 5.64], [5.75, 9.48, 0.3], [8.65, 6.21, 7.54]], "K": [[10.39, 1.83, 2.06], [4.66, 2.3, 8.89], [3.01, 0.9, 0.72], [11.15, 2.99, 10.61], [6.58, 8.91, 8.98], [3.33, 4.97, 2.59], [11.43, 9.78, 1.59], [1.26, 6.39, 10.48]], "O": [[10.07, 0.41, 6.77], [11.34, 10.49, 10.8], [0.87, 1.69, 5.38], [3.41, 1.09, 5.53], [8.23, 5.22, 4.64], [6.64, 2.47, 10.86], [8.14, 0.56, 5.05], [4.07, 8.71, 2.83], [6.6, 4.06, 7.91], [1.44, 5.59, 6.77], [1.27, 6.22, 4.15], [2.52, 9.9, 1.5], [5.69, 1.21, 4.38], [4.63, 8.7, 0.18], [1.86, 0.72, 7.67], [11.18, 6.79, 2.19], [6.62, 5.71, 2.94], [0.31, 0.67, 0.32], [9.62, 9.69, 5.87], [6.04, 10.51, 5.36], [6.91, 9.09, 11.47], [11.57, 3.49, 6.57], [0.96, 4.24, 8.98], [10.59, 10.1, 8.26], [8.52, 2.68, 9.2], [10.39, 6.2, 11.6], [10.48, 5.94, 4.55], [8.75, 10.0, 10.21], [3.53, 6.31, 5.26], [2.62, 7.15, 0.98], [2.42, 3.16, 6.93], [8.37, 2.55, 6.66], [5.06, 8.37, 5.86], [6.77, 5.92, 0.66], [5.93, 5.76, 9.87], [4.86, 6.19, 7.49], [5.65, 10.7, 0.94], [2.94, 0.81, 9.83], [9.4, 7.24, 7.0], [1.69, 8.07, 6.02], [0.55, 0.57, 9.62], [7.29, 8.78, 6.36], [0.31, 10.36, 6.05], [10.33, 2.2, 4.96], [3.6, 2.4, 3.11], [9.19, 8.58, 0.4], [8.72, 7.54, 4.52], [8.21, 6.95, 10.34], [8.8, 5.7, 1.95], [2.01, 9.95, 4.15], [6.92, 1.25, 1.27], [9.09, 4.93, 7.71], [11.6, 8.43, 4.19], [7.36, 6.55, 7.83], [8.32, 10.79, 0.76], [8.67, 2.29, 11.64], [7.12, 11.06, 3.07], [10.58, 8.15, 9.94], [8.12, 4.44, 10.66], [3.88, 11.48, 3.27], [11.03, 4.17, 1.45], [6.09, 5.96, 5.22]], "Si": [[11.56, 6.85, 3.74], [9.2, 1.44, 5.86], [6.14, 5.58, 8.27], [0.98, 9.22, 5.13], [7.25, 5.74, 10.85], [10.37, 5.57, 1.39], [3.42, 8.45, 1.27], [6.72, 11.72, 4.49], [10.32, 9.77, 9.8], [1.15, 4.11, 7.44], [3.17, 10.07, 3.03], [1.96, 6.52, 5.6], [10.61, 10.62, 6.76], [2.16, 1.63, 6.4], [8.2, 3.55, 7.9], [4.9, 6.75, 5.94], [8.79, 8.33, 5.94], [7.03, 11.38, 1.5], [4.07, 1.24, 4.02], [9.58, 7.46, 11.03]]}}, "density": {"method": "The volume that VASP's r²SCAN+rVV10 gave after the learned potential's quench.", "known_error": "It was 4% from the measured density (root mean square) in 45 oxide glasses and dense films.", "g_per_cm3": 2.06}, "thermal_conductivity": {"method": "Calculated by the harmonic theory of Allen and Feldman, in r²SCAN+rVV10 without spin, by our plane-wave PAW DFT code. That relaxed the cell's atoms again at its volume, to 0.003 eV/Å, and found its force constants by perturbation theory, at 500 eV and Γ. They were interpolated to 4×4×4 wavevectors, with the long-ranged forces of the Born charges. A mode's diffusivity sums its couplings to the others by the heat flux, and we gave that sum's delta function a Gaussian's standard deviation of 1.5 meV, which is four spacings of the lower half of the modes. The modes have Bose–Einstein statistics, and the structure is frozen at every temperature. Anharmonicity, the long free paths of sound waves, any electrons' heat and a film's interfaces are left out.", "known_error": "It usually reads low, and it failed its check on films. For about 55 bulk oxide glasses at room temperature, it gave a median 0.8 of the measured value, and 0.65 to 1.1 for eight in ten. About a quarter of those were measured as diffusivities, which we multiplied by our own heat capacities. For 19 oxide and nitride films the median was 0.8 too, but that range was 0.5 to 1.6, and it predicted the changes between one laboratory's films no better than assuming none. In–Zn and In–Ga–Zn oxides read 0.45 to 0.75, and no oxide of Hf or Zr could be checked. Other temperatures are nearly unchecked, and the cold values can be much lower still, as Si₃N₄'s was at 100 K.", "at_300_k_w_per_m_k": 0.613, "along_x_y_and_z_at_300_k_w_per_m_k": [0.614, 0.597, 0.627], "by_temperature_w_per_m_k": {"100 K": 0.337, "150 K": 0.442, "200 K": 0.516, "250 K": 0.571, "300 K": 0.613, "400 K": 0.672, "500 K": 0.711, "600 K": 0.737}}, "dielectric_response": {"method": "Perturbation theory in r²SCAN+rVV10 by our DFT code, on a shifted 2×2×2 mesh, with the ions' part from the harmonic modes at Γ. One soft mode can dominate that part in a cell.", "known_error": "These weren't themselves checked against measurements. In 356 oxide cells both constants were a median 2% above those of a method in VASP, whose static constant erred by about 25% against measured oxides. That one was 1.6 to 1.8 times too high for five of nine films with much La or Zr, and only 0.4 to 0.6 of the four highest measured constants, those of Nb₂O₅, SrTa₂O₆, LaLuO₃ and a bismuth borate.", "electronic_dielectric_constant": 2.09, "static_dielectric_constant": 5.52, "mean_born_charges_e": {"B": 2.08, "K": 1.17, "O": -1.54, "Si": 3.06}}, "run_times": ["r²SCAN+rVV10 relaxation, perturbation theory with a field and Allen–Feldman sums in our DFT code (102 atoms): 515 s on 16 vCPUs (AMD EPYC)."]}